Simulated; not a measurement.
{"formula": "YRu2Zn20", "space_group": "Fd-3m", "property": "surface energy and work function", "of": {"face": "(1 1 0)", "termination": "half a plane of RuZn, with 2 Zn at 0.16 Å beneath it as cut"}, "method": {"name": "r²SCAN on a slab", "program": "dft", "known_error": "In our r²SCAN tests, work functions were 0.2 eV too low on average and up to 0.7 (37 faces of 16 crystals), and five elements' mean surface energies within 21% of measurement; compounds' are untested."}, "notes": ["The surface stress is rough: in our test on one face of a metal, it went from 0.8 to 1.9 N/m with the mesh and the thickness.", "The cut leaves half of one plane on each side, and a face that ends in a whole plane can have very different values.", "The slab is bare and stoichiometric. A learned potential (PET-OMat) chose its cut and starting positions, from which r²SCAN relaxed it. A reconstruction may have been missed, and no other thickness was tried."], "values": {"surface_energy_J_per_m2": 1.52, "work_function_eV": 4.1, "tensile_surface_stress_averaged_over_directions_N_per_m": 0.5, "outer_atoms_move_out_from_slab_middle_A": {"Ru": -0.12, "Zn": -0.46}}, "structure": {"origin_choice": 2, "cell": {"a": 14.063}, "sites": [["Y", "8a", 0.125, 0.125, 0.125], ["Ru", "16d", 0.5, 0.5, 0.5], ["Zn", "16c", 0, 0, 0], ["Zn", "48f", 0.4882, 0.125, 0.125], ["Zn", "96g", 0.0592, 0.0592, 0.3253]], "relaxed_in": "r²SCAN", "starting_structure": "a calculated one from the Materials Project", "slab": {"atoms": 138, "thickness_A": 14.9, "surface_cell": {"a": 9.94, "b": 14.06, "gamma": 90.0}}}, "ground_state": {"method": "r²SCAN", "program": "dft", "energy_above_hull_meV_per_atom": 8, "magnetic_order": "none"}, "notes_on_the_results": {"notes": ["The cut breaks 40.0 Zn–Zn (2.62 to 3.00 Å), 8.6 Ru–Zn (2.49 to 2.72 Å) and 7.2 Y–Zn (3.04 to 3.11 Å) bonds per nm², for the two new faces together.", "Another cut of this face gives 1.38 J/m², as the mean of its two sides.", "Another cut of this face gives 1.4 J/m², as the mean of its two sides."]}, "run_times": {"this_property": ["The learned potential PET-OMat, first guess at the structure, which DFT may not use (46 atoms): 10 s on 4 vCPUs (Intel Xeon).", "The learned potential PET-OMat, screening and relaxations of candidate slabs, 5 runs: from 9 s (at most 112 atoms) to 2.0 min (at most 162 atoms, 2 faces) on 16 vCPUs, summing to 6.9 min.", "r²SCAN relaxation in a fixed cell, 7 runs (cell with vacuum): from 68 s (92 atoms, 16 k-points, 5 steps) to 8.0 min (138 atoms, 12 k-points, 7 steps) on 16 vCPUs, summing to 27 min.", "r²SCAN single point, 10 runs: from 1.8 min (46 atoms, 288 k-points) to 7.7 min (138 atoms, 24 k-points, cell with vacuum) on 16 vCPUs, summing to 38 min.", "Together these used 19 vCPU-hours.", "These runs were for 7 cuts of its faces together."]}}